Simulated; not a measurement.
{"formula": "As2P", "space_group": "Cm", "property": "Raman spectrum", "method": {"name": "harmonic modes at Γ, from force constants by displacements in r²SCAN+rVV10, and Born charges and Raman tensors by perturbation theory in r²SCAN, with Placzek's formula for a powder's areas at 532 nm and 300 K, off resonance", "program": "The DFT code, with our own scripts for the modes, their symmetries and their areas", "known_error": "In our tests on 40 insulators, half of 110 measured Raman lines were met within 1.4%, and nine in ten within 7%."}, "notes": ["Strongest means of largest area. Widths aren't calculated, and a narrow line may stand taller.", "Only a few kinds of bond are examined in naming a mode's motion, so it may also stretch others.", "Polar modes are given at their transverse frequencies, with only the Raman area that is scattered within about 15 cm⁻¹ of those. Their longitudinal and oblique waves scatter at other frequencies, and are left out of the lines, the total and the shares.", "Stability away from Γ wasn't calculated."], "caution": "Some of these results are doubtful; see the notes after them.", "values": {"lines_allowed_by_symmetry": 15, "strongest_line_cm-1": null, "strongest_line_percent_of_area": null, "strongest_line_efficiency_1e-9_per_cm_per_sr": null, "total_efficiency_1e-9_per_cm_per_sr": null, "lines": [{"frequency_cm-1": 63, "symmetry": "A′", "area_percent_of_strongest": null, "kinetic_energy_and_motion": "As 84%, P 16%"}, {"frequency_cm-1": 95, "symmetry": "A″", "area_percent_of_strongest": null, "kinetic_energy_and_motion": "As 89%"}, {"frequency_cm-1": 105, "symmetry": "A″", "area_percent_of_strongest": null, "kinetic_energy_and_motion": "As 78%, P 22%"}, {"frequency_cm-1": 108, "symmetry": "A′", "area_percent_of_strongest": null, "kinetic_energy_and_motion": "As 79%, P 21%"}, {"frequency_cm-1": 125, "symmetry": "A′", "area_percent_of_strongest": null, "kinetic_energy_and_motion": "As 88%"}, {"frequency_cm-1": 135, "symmetry": "A′", "area_percent_of_strongest": null, "kinetic_energy_and_motion": "As 80%, P 20%"}, {"frequency_cm-1": 242, "symmetry": "A″", "area_percent_of_strongest": null, "kinetic_energy_and_motion": "As 100%; stretches As–As"}, {"frequency_cm-1": 244, "symmetry": "A′", "area_percent_of_strongest": null, "kinetic_energy_and_motion": "As 99%; stretches As–As"}, {"frequency_cm-1": 272, "symmetry": "A′", "area_percent_of_strongest": null, "kinetic_energy_and_motion": "As 99%; stretches As–As"}, {"frequency_cm-1": 313, "symmetry": "A″", "area_percent_of_strongest": null, "kinetic_energy_and_motion": "P 75%, As 25%; stretches As–P"}, {"frequency_cm-1": 317, "symmetry": "A′", "area_percent_of_strongest": null, "kinetic_energy_and_motion": "P 73%, As 27%; stretches As–P"}, {"frequency_cm-1": 323, "symmetry": "A″", "area_percent_of_strongest": null, "kinetic_energy_and_motion": "P 74%, As 26%; stretches As–P"}, {"frequency_cm-1": 333, "symmetry": "A′", "area_percent_of_strongest": null, "kinetic_energy_and_motion": "P 74%, As 26%; stretches As–P"}, {"frequency_cm-1": 369, "symmetry": "A′", "area_percent_of_strongest": null, "kinetic_energy_and_motion": "P 77%, As 23%; stretches As–P"}, {"frequency_cm-1": 384, "symmetry": "A′", "area_percent_of_strongest": null, "kinetic_energy_and_motion": "P 71%, As 29%; stretches As–P"}], "optical_modes_by_where_symmetry_allows_them": {"Raman and infrared": "10A′ + 5A″"}, "mean_electronic_permittivity": 12.43}, "structure": {"cell": {"a": 11.093, "b": 3.514, "c": 8.303, "beta": 121.57}, "sites": [["As", "2a", 0, 0, 0], ["As", "2a", 0.1767, 0, 0.646], ["As", "2a", 0.3685, 0, 0.5766], ["As", "2a", 0.7871, 0, 0.3364], ["P", "2a", 0.5405, 0, 0.2168], ["P", "2a", 0.7522, 0, 0.869]], "relaxed_in": "r²SCAN+rVV10", "starting_structure": "a calculated one from the Alexandria database"}, "ground_state": {"method": "r²SCAN+rVV10", "program": "dft", "energy_above_hull_meV_per_atom": 41, "magnetic_order": "none"}, "notes_on_the_results": {"notes": ["In r²SCAN+rVV10 the least direct gap is only 0.41 eV, under our limit of 0.7 eV, below which a response of third order depends strongly on the gap, and may not be converged. So the lines' areas are unsettled, and nothing that rests on them counts as a value.", "By the unsettled areas, the line of largest area, at 108 cm⁻¹ and of symmetry A′, has an efficiency of 32981 × 10⁻⁹ per cm and steradian, and 36% of the area of all the transverse lines. Together, they have 92293 × 10⁻⁹ per cm and steradian.", "The line at 244 cm⁻¹ is 90% as strong as the strongest, so a small error could make them change places.", "In the vibration at 108 cm⁻¹, with the largest move of an atom taken as 0.1 Å, the first-order changes of length include 0.00 to +0.03 Å for As–P (2.36 to 2.38 Å long) and +0.01 to +0.02 Å for As–As (2.45 to 2.48 Å long, and changing most at 2.48).", "For the three strongest lines by the unsettled areas, the sites with at least 15% of the kinetic energy are: As4 (38%) and As1 (24%) in the A′ line at 108 cm⁻¹; As3 (46%) and As2 (44%) in the A′ line at 244 cm⁻¹; P1 (41%), P2 (33%) and As1 (17%) in the A′ line at 333 cm⁻¹. An element's sites are numbered in the structure's order.", "With a least direct gap of only 0.41 eV in r²SCAN+rVV10, the Raman strengths are rough, and in our test a gap of 1.2 eV gave ZnO the wrong strongest line. They grow fast as a gap narrows, so any error in the gap shows in them, and a laser of 2.33 eV that is near the real gap, or above it, gives other strengths, by resonance.", "The remaining notes are on the crystal's structure and ground state.", "In r²SCAN+rVV10, a gap as narrow as this crystal's is often half the real one, or less."]}, "run_times": {"this_property": ["r²SCAN+rVV10 finite-difference Γ-point phonons with their ground state (6 atoms, 288 k-points): 2.1 min on 16 vCPUs (Intel Xeon).", "r²SCAN DFPT permittivity and Born charges with their ground state (6 atoms, 288 k-points, further k-points of its own for the field's response): 2.5 min on 16 vCPUs (Intel Xeon).", "r²SCAN DFPT Raman tensors and χ⁽²⁾ with their ground state (6 atoms, 147 k-points, 720-point k-mesh for the density and further k-points of its own for the field's response): 9.8 min on 16 vCPUs (Intel Xeon).", "Together these used 3.8 vCPU-hours."]}}